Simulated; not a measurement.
{"formula": "K2Cu3Ge5O14", "space_group": "P-1", "property": "magnetic ground state among collinear orders", "method": {"name": "r²SCAN+U (U = 3 eV on Cu)", "program": "dft", "known_error": "It can choose the wrong order, or give one to a crystal that really has none, and on three antiferromagnets of divalent Cu in our tests, r²SCAN with a U made the strongest coupling 1.3 to 1.9 times the measured one. Its competing phases and elements may have used one too. Put on one zero, their energies agreed within 0.13 meV per atom in nine of ten, but about one magnetic run in fifty ended in another state."}, "notes": ["The moments are spins alone, and a site's is that within a sphere whose radius is about 0.4 of its atom's shortest bond.", "A label such as Cu1 counts that element's sites, in the structure's order.", "In our tests on ten oxides and oxychlorides of divalent Cu, the gap in r²SCAN with a U missed measured ones by 0.4 eV on average, and was from 1.0 too narrow to 0.4 too wide."], "caution": "Some of these results are doubtful; see the notes after them.", "structure": {"cell": {"a": 6.212, "b": 7.169, "c": 7.846, "alpha": 81.6, "beta": 71.51, "gamma": 80.2}, "sites": [["K", "2i", 0.2727, 0.514, 0.8413], ["Cu", "1a", 0, 0, 0], ["Cu", "2i", 0.3438, 0.0277, 0.6723], ["Ge", "1d", 0.5, 0, 0], ["Ge", "2i", 0.1734, 0.7301, 0.3036], ["Ge", "2i", 0.2101, 0.2622, 0.3145], ["O", "2i", 0.0556, 0.1843, 0.7809], ["O", "2i", 0.08, 0.7223, 0.544], ["O", "2i", 0.2292, 0.1729, 0.1152], ["O", "2i", 0.2665, 0.498, 0.2348], ["O", "2i", 0.3165, 0.8929, 0.9072], ["O", "2i", 0.3985, 0.1621, 0.4356], ["O", "2i", 0.4287, 0.828, 0.2187]], "relaxed_in": "r²SCAN+U (U = 3 eV on Cu)", "starting_structure": "a calculated one from the Materials Project"}, "values": {"magnetic_order": "antiferromagnetic", "kind_of_order_is_decided_in_this_method": true, "net_moment_μB_per_formula_unit": 0.0, "site_moments_μB": {"Cu1": [0.71, -0.71], "Cu2": [0.71, -0.71], "O1": [0.11, -0.11], "O5": [0.15, -0.15]}, "list_of_orders": [{"order": "the ground state's order (spins opposed in none of the Cu1–Cu2 pairs at 2.78 Å, all of the Cu2–Cu2 pairs at 2.82 Å, none of the Cu1–Cu2 pairs at 5.43 Å and none of the Cu1–Cu1 pairs at 7.17 Å)", "energy_meV_per_magnetic_atom": -2.4}, {"order": "spins opposed in none of the Cu1–Cu2 pairs at 2.78 Å, all of the Cu2–Cu2 pairs at 2.82 Å, all of the Cu1–Cu2 pairs at 5.43 Å and all of the Cu1–Cu1 pairs at 7.17 Å", "energy_meV_per_magnetic_atom": -2.3}, {"order": "spins opposed in none of the Cu1–Cu2 pairs at 2.78 Å, all of the Cu2–Cu2 pairs at 2.82 Å, none of the Cu1–Cu2 pairs at 5.43 Å and all of the Cu1–Cu1 pairs at 7.17 Å", "energy_meV_per_magnetic_atom": -2.1}, {"order": "parallel spins", "energy_meV_per_magnetic_atom": 0}, {"order": "spins opposed in all of the Cu1–Cu2 pairs at 2.78 Å, none of the Cu2–Cu2 pairs at 2.82 Å, all of the Cu1–Cu2 pairs at 5.43 Å and all of the Cu1–Cu1 pairs at 7.17 Å", "energy_meV_per_magnetic_atom": 4.6}]}, "ground_state": {"method": "r²SCAN+U", "program": "dft", "energy_above_hull_meV_per_atom": 16}, "notes_on_the_results": {"notes": ["By their coarse meshes of k-points, the list's energies can be several meV off.", "Spins are parallel out to 2.78 Å, and opposed in all of the Cu2–Cu2 pairs at 2.82 Å. The spins form (001) layers 2.6 Å apart, three up and three down.", "This is the lowest state found from 18 collinear starts. The list's distances and energies, per Cu, are from rougher runs with fewer k-points, on the structure relaxed from parallel spins. With the full k-points, and relaxed only where that promised a gain, this state lies 2.4 meV per Cu below parallel spins. Relaxing this order promised next to no gain, so its structure is the one to which the parallel start relaxed. The list leaves out further states, from −2.0 up.", "The electrons with a U may settle in several states, and this is the lowest that a search found in this cell."]}}